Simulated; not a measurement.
{"formula": "HfO2", "space_group": "Pca2_1", "property": "point defect", "of": {"defect": "S on O's site", "site": ["O", "4a", 0.133, 0.43, 0.3602]}, "method": {"name": "HSE06 supercell at one k-point, with the atoms relaxed from where r²SCAN left them after a search in PBEsol, and corrected for its size, with r²SCAN's changes of energy in a larger supercell of 192 atoms", "program": "VASP 6.6.1, with our DFT code for the band gap and the permittivities, and pydefect 0.10.1 for the correction", "known_error": "This sort of defect wasn't checked systematically, but donors' levels deeper than 0.1 eV were 0.3 eV from measured ones on average, and anion vacancies' 0.5 eV; those tests had no larger supercell and no relaxation in the hybrid."}, "notes": ["No charge more positive than +4 was calculated, though it may reach one, so a level may be missing. An electron that might trap itself beside it wasn't sought. Only the nearest neighbours are listed, so longer bonds may be left out. An element's sites are numbered in the order in which the structure lists them.", "The remaining notes are on the crystal's structure and ground state.", "The gap in r²SCAN is typically 20 to 30% too narrow, by our tests."], "caution": "Some of these results are doubtful; see the notes after them.", "values": {"host_band_gap_eV": 6.08, "stable_charges": null, "transition_levels": [{"charges": "+4/+2", "above_valence_band_eV": 1.18, "below_conduction_band_eV": 4.9}, {"charges": "+2/0", "above_valence_band_eV": 1.97, "below_conduction_band_eV": 4.12}, {"charges": "0/-2", "above_valence_band_eV": null, "below_conduction_band_eV": null}, {"charges": "-2/-4", "above_valence_band_eV": null, "below_conduction_band_eV": null}]}, "structure": {"cell": {"a": 5.247, "b": 5.031, "c": 5.06}, "sites": [["Hf", "4a", 0.0325, 0.233, 0], ["O", "4a", 0.133, 0.43, 0.3602], ["O", "4a", 0.2321, 0.9611, 0.7499]], "relaxed_in": "r²SCAN", "starting_structure": "a calculated one from the Materials Project"}, "ground_state": {"method": "r²SCAN", "program": "our DFT code", "energy_above_hull_meV_per_atom": 20, "magnetic_order": "none"}, "notes_on_the_results": {"notes": ["Charges from +4 to −4 were calculated, in a supercell of 96 atoms whose images lie 10.5 Å apart. There, at one mean-value k-point, away from Γ, VASP relaxed 114 defect structures with PBEsol, and then, with r²SCAN, the best at each charge that the defect held. A relaxation stops, often at its first step in the second functional, once it is predicted to gain under 4 meV more in the first or 8 meV in the second, and that gain is counted. One that runs out of steps may have up to 50 meV left. The size correction (after Kumagai and Oba) uses a static permittivity of 19 to 24 by axis. Each of two sites of O had its own search through the charges. The numbers here are for the site O1, on which the defect costs least in r²SCAN, to within 0.1 eV, in mid-gap.", "VASP then relaxed the perfect cell and nine of the defect's structures in HSE06, on the same lattice. The perfect cell's atoms moved by up to 0.01 Å, which gained 0.02 eV, and the defect's structures were given the same moves beforehand. The valence-band top is the perfect cell's highest level, moved by r²SCAN's step from its k-point to the true top, and the gap of 6.1 eV is HSE06's by our DFT code. These values leave out spin–orbit coupling, which narrows the ground state's gap by 0.05 eV.", "The study in r²SCAN has these doubts. At a charge of −2, but for the move of the conduction-band bottom to HSE06's, electrons are bound hardly more deeply than in the perfect crystal, if at all, and may lie on the host. So that charge isn't counted. At a charge of −4, but for the move of the conduction-band bottom to HSE06's, electrons are bound hardly more deeply than in the perfect crystal, if at all, and may lie on the host. So that charge isn't counted. Whether a charge more negative than 0 is stable isn't known, since that turns on an energy that this method can't give. The hybrid started only from its structures, so a level beside a charge of −2 and −4 isn't settled here either.", "With r²SCAN, VASP also relaxed the states that are stable or nearly so in a larger supercell, of 192 atoms whose images lie 14.3 Å apart, and corrected them likewise. That changed their energies by +0.22 eV at +4, 0.00 eV at +3, −0.04 eV at +2, +0.01 eV at +1, +0.01 eV at 0, +0.01 eV at −1, +0.05 eV at −2, +0.01 eV at −3 and +0.18 eV at −4. HSE06 wasn't run in that cell, and its energies at those charges are given the same changes. A still larger cell might move a level by up to as much again, either way.", "As the Fermi level rises through the gap, the defect's charge seems to go from +4 to +2, then 0, then −2, then −4. (+4/+2) lies 1.18 eV above the valence-band top and 4.90 eV below the conduction-band bottom. It takes more than one electron at once (negative U), and there the charge +3 lies 0.90 eV higher. (+2/0) lies 1.97 eV above the valence-band top and 4.12 eV below the conduction-band bottom. It takes more than one electron at once (negative U), and there the charge +1 lies 0.47 eV higher. (0/−2) isn't settled, and came out 5.45 eV above the valence-band top and 0.63 eV below the conduction-band bottom. It takes more than one electron at once (negative U), and there the charge −1 lies 0.15 eV higher. (−2/−4) isn't settled, and came out 5.80 eV above the valence-band top and 0.28 eV below the conduction-band bottom. It takes more than one electron at once, but there the charge −3 lies 0.06 eV higher, so near that a negative U isn't shown.", "Counting from the valence-band top, the study from r²SCAN's energies, in the same gap, has (+4/+2) at 1.09 eV; (+2/0) at 1.83 eV; (0/−2) at 5.38 eV; (−2/−4) at 5.72 eV. Not all of that study's levels are settled.", "At a charge of 0, it has 3 Hf at 2.34 to 2.46 Å and 5 O at 2.59 to 2.83 Å, where O had 3 Hf at 2.03 to 2.14 Å and 5 O at 2.52 to 2.98 Å, and lies 0.4 Å off the site. At a charge of −2, it has 3 Hf at 2.39 to 2.48 Å and 5 O at 2.64 to 2.85 Å, where O had 3 Hf at 2.03 to 2.14 Å and 5 O at 2.52 to 2.98 Å, and lies 0.4 Å off the site. At a charge of +2, it has 1 O at 1.67 Å, where O had 3 Hf at 2.03 to 2.14 Å (of which 3 Hf are now 2.40 to 2.51 Å away), and one O atom has moved 0.8 Å towards the defect's site. At a charge of −4, it has 3 Hf at 2.39 to 2.54 Å and 5 O at 2.65 to 2.89 Å, where O had 3 Hf at 2.03 to 2.14 Å and 5 O at 2.52 to 2.98 Å, and lies 0.4 Å off the site. At a charge of +4, it has 2 O at 1.59 Å, where O had 3 Hf at 2.03 to 2.14 Å (of which 3 Hf are now 2.39 to 3.62 Å away), and lies 1.4 Å off the site.", "The defect's own relaxation in HSE06 gained 0.04 eV at +4, 0.05 eV at +3, 0.02 eV at +2, 0.02 eV at +1, 0.01 eV at 0, 0.02 eV at −1, 0.02 eV at −2, 0.03 eV at −3 and 0.03 eV at −4.", "The following capture's numbers are only for information, and aren't settled, since one of its two states isn't counted as stable. At a charge of +2 the defect can capture an electron from the conduction-band bottom, which frees 3.65 eV. The atoms then move, by 6.6 amu^½ Å in mass-weighted distance, and give 2.83 eV to phonons, so the emission peaks at 0.82 eV. Of that relaxation, 0.31 eV is the correction for the cell's size, mostly for the ions' polarisation beyond it. The motion and its forces are only those within the cell. By the forces that set off that motion, the phonons' mean energy is 48 meV, and so the Huang–Rhys factor is 58. That makes the band 0.87 eV wide at half its height in the cold, and 1.02 eV at 300 K. The two states' parabolas cross 0.06 eV up, which is the classical barrier to capture without light. Any error in HSE06's gap passes into these energies. This capture is at the level (+2/+1), 2.43 eV above the valence-band top and 3.65 eV below the conduction-band bottom. That isn't among the levels above, since the state at a charge of +1 misses being stable by 0.47 eV where it comes nearest. In that state, with one unpaired electron and 52% of the atoms' spin on one S, it has 3 Hf at 2.36 to 2.48 Å and 6 O at 2.54 to 2.86 Å, where O had 3 Hf at 2.03 to 2.14 Å and 6 O at 2.52 to 2.98 Å, and lies 0.3 Å off the site.", "That near the conduction-band bottom, and at so high a charge, (−2/−4) may not lie in the gap at all, given the error of the correction for the cell's size.", "The levels on the other site are only for information, and are from r²SCAN's energies in the first supercell, counted from HSE06's valence-band top. On O2 it costs 0.63 eV more in mid-gap, and has (+4/+2) at 1.63 eV; (+2/0) at 1.84 eV; (0/−2) at 5.24 eV; (−2/−4) at 5.44 eV.", "HSE06 often makes so wide a gap too narrow, by a few tenths of an eV or, in the widest, by over 2 eV, so levels may lie further from one edge or both than is given, and one just inside the true gap may be missed.", "The remaining notes are on the crystal's structure and ground state.", "The crystal lies 20 meV per atom above another structure of this formula, a measured one (COD 1528988) in space group P2_1/c."]}, "run_times": {"this_property": ["Our DFT code, r²SCAN single point (12 atoms, 96 k-points): 13 s on 4 vCPUs (AMD EPYC).", "Our DFT code, HSE06 single point with band energies (12 atoms, 36 k-points, bands at 10 k-points): 60 s on 16 vCPUs (AMD EPYC).", "Our DFT code, r²SCAN single point with band energies (12 atoms, 128 k-points, bands at 4 k-points): 17 s on 4 vCPUs (AMD EPYC).", "Our DFT code, r²SCAN DFPT Γ-point phonons, permittivity and Born charges with their ground state (12 atoms, 96 k-points, further k-points of its own for the field's response): 32 s on 16 vCPUs (AMD EPYC).", "pydefect, finite-size charge corrections, 153 runs: 1 to 6 s each on 4 vCPUs, summing to 5.4 min.", "Its runs, timed or not, include those on the perfect crystal, and the semilocal search for the defect's structures."]}}